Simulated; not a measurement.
{"formula": "AgRh2F11", "space_group": "I4/mcm", "property": "electric field gradients and quadrupole couplings", "method": {"name": "r²SCAN", "program": "dft", "known_error": "In our tests on 74 crystals, none a known magnet or with a U, 83 quadrupole couplings lay typically 10% from the measured ones, but small ones can be far off, and in four salts with nearly degenerate d orbitals Fe's Mössbauer splittings were mostly 1.6 to 3 times too large."}, "notes": ["The gradients are for atoms at rest. Vzz is the tensor's principal value of largest size. A site's number counts its element's sites in the structure's order.", "The gradients are those of the magnetic state, whose order, uneven filling of the orbitals or slight distortion can give a site a gradient or an asymmetry that the structure's symmetry forbids. Where it makes a site's atoms differ, the largest is given.", "The remaining notes are on the crystal's structure and ground state.", "Without a U, r²SCAN can turn an insulating oxide or halide with moments into a metal.", "r²SCAN can give a metal moments that are too large, or that the real one lacks, and can choose the wrong order."], "caution": "Some of these results are doubtful; see the notes after them.", "values": {"sites": {"Ag": {"Vzz_1e21_V_per_m2": 3.95, "asymmetry": 0.0, "Vzz_axis": "along c"}, "Rh": {"Vzz_1e21_V_per_m2": -4.08, "asymmetry": 0.28}, "F1": {"Vzz_1e21_V_per_m2": 19.9, "asymmetry": 0.04}, "F2": {"Vzz_1e21_V_per_m2": 23.9, "asymmetry": 0.01}, "F3": {"Vzz_1e21_V_per_m2": 17.9, "asymmetry": 0.19}}}, "structure": {"cell": {"a": 8.869, "c": 10.236}, "sites": [["Ag", "4a", 0, 0, 0.25], ["Rh", "8h", 0.1586, 0.6586, 0], ["F", "4d", 0, 0.5, 0], ["F", "8h", 0.3037, 0.8037, 0], ["F", "32m", 0.0552, 0.2344, 0.3708]], "relaxed_in": "r²SCAN", "starting_structure": "a calculated one from the Alexandria database"}, "ground_state": {"method": "r²SCAN", "program": "dft", "energy_above_hull_meV_per_atom": 48, "magnetic_order": "ferromagnetic", "kind_of_order_is_decided_in_this_method": false}, "notes_on_the_results": {"notes": ["By Löwdin's projections, Ag's d orbitals hold 9.73 electrons, and dxy + dx²−y² − (dxz + dyz)/2 − dz² is +0.02, with z along the axis of Vzz. These counts move charge from anions to cations, so they compare only between sites with like neighbours, and to about 0.03 electron. A positive imbalance makes Vzz more positive, but uneven p orbitals, which aren't counted, often outweigh it.", "At Rh, F1, F2 and F3, a coarser mesh of k-points may change the gradient by up to a quarter, or by 0.04 × 10²¹ V/m² where it is small.", "The remaining notes are on the crystal's structure and ground state.", "The crystal's relaxation began in space group Ibam with 28 atoms in the primitive cell, and ended within 0.03 Å of the higher symmetry of space group I4/mcm.", "The magnetic order is undecided, since the lowest states are too close to rank with confidence.", "The ground state leaves out spin–orbit coupling, which is strong on Rh, and can change or remove the moments, and with them the order and any gap."]}, "run_times": {"this_property": ["r²SCAN single point with electric field gradients, 2 runs (28 atoms, spin-polarised): 41 s (5×5×5 k-mesh) and 55 s (256 k-points) on 16 vCPUs (AMD EPYC).", "r²SCAN single point (28 atoms, 6×6×6 k-mesh, spin-polarised): 76 s on 16 vCPUs (AMD EPYC).", "Together these used 46 vCPU-minutes."]}}